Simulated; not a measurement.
{"formula": "LaNi5", "space_group": "P6/mmm", "property": "magnetocrystalline anisotropy and orbital moments", "method": {"name": "r²SCAN with spin–orbit coupling, in the projected form, by second variation, summed by tetrahedra, without the spins' canting", "program": "dft", "known_error": "On 20 ferromagnetic metals in our tests, given their measured structures and orders, it had the measured easy direction for 16 and the anisotropy constant within a factor of two for 10, but another order can reverse its sign. r²SCAN has no unique form for spins that can tilt. On 60 random magnets with small cells, in the DFT code but with smearing, older PAW data and coarser k-meshes, the spin–orbit part in its multicollinear form, which we trust less, differed from the projected form's by a median of 21%, and had the other sign for 6."}, "notes": ["The anisotropy is for 0 K, and includes the dipolar energy. We haven't tested the orbital moments against measurements.", "An element's sites are numbered as they come in the structure.", "The remaining notes are on the crystal's structure and ground state.", "r²SCAN can give a metal moments that are too large, or that the real one lacks, and can choose the wrong order."], "caution": "Some of these results are doubtful; see the notes after them.", "structure": {"cell": {"a": 4.96, "c": 3.938}, "sites": [["La", "1a", 0, 0, 0], ["Ni", "2c", "1/3", "2/3", 0], ["Ni", "3g", 0.5, 0, 0.5]], "relaxed_in": "r²SCAN", "starting_structure": "a measured one from the Crystallography Open Database"}, "values": {"anisotropy_constant_MJ_per_m3": 0.021, "anisotropy_energy_meV_per_magnetic_atom": 0.0022, "easy_axis": "c", "direction_is_clear_of_the_k_point_error": false, "spin_magnetisation_T": 0.25, "orbital_moments_μB": {"spins along c": {"La": -0.005, "Ni1": 0.023, "Ni2": 0.036}, "spins along a": {"La": -0.007, "Ni1": 0.03, "Ni2": 0.034}}}, "ground_state": {"method": "r²SCAN", "program": "dft", "energy_above_hull_meV_per_atom": 0, "magnetic_order": "ferromagnetic"}, "notes_on_the_results": {"notes": ["Spin–orbit coupling is added to the collinear state by second variation. In r²SCAN the spin moments within atomic spheres are La −0.09, Ni1 0.40, Ni2 0.50 μB.", "The easy axis comes out as c. Spins at right angles to it, along a, cost 0.0022 meV per magnetic atom more, so K = 0.0208 MJ/m³, to within about 0.0331 from the k-points and how they are summed. K is too near its error, so which direction is easier isn't settled.", "In meV per magnetic atom, the energy along a less that along c is made of +0.0082 from spin–orbit coupling in second variation with smearing, −0.0069 from removing the smearing and +0.0009 from the dipolar fields between the atoms (without a sample's shape). Half the change in each element's spin–orbit energy is La −0.0028, Ni +0.0112. That splits what two elements cause together equally between them, and would add up to the first part if second order were exact. The shares leave out what removing the smearing adds, so they are at best a rough guide to which element causes the anisotropy.", "Orbital moments are means over a site's atoms, projected on orthogonalised (Löwdin) atomic orbitals, in second variation, and positive where parallel to the atom's spin.", "The anisotropy field 2|K|/M would be 0.209 T and the hardness 0.65, but no field, magnetic hardness or energy product is given as a value, since K's sign isn't settled.", "The dipolar part is summed over the spin density of the run without spin–orbit coupling. It leaves out each atom's field on itself, taking an atom to be all the points that lie nearest to it. With touching spheres as the atoms, it would be +0.0010 meV per magnetic atom, in place of +0.0009.", "In its projected form, r²SCAN sees the spin density only along the direction that is being tested, so a tilt of the spins away from that direction has no exchange field. Symmetry lets the spins cant when they lie along some of these directions. The projected form leaves out the energy of that canting, which can exceed the whole anisotropy, and reverse its sign.", "The finest k-mesh has 5,120 points. The directions' energies are summed on it by tetrahedra, which have no smearing but converge more slowly with the k-mesh. The density, the spin and orbital moments and the elements' shares have a Gaussian smearing of 0.1 eV. The PAW data and the cutoff, of 528 eV, are the defaults of the DFT code."]}, "run_times": {"this_property": ["r²SCAN single point (6 atoms, 640 k-points, spin-polarised): 19 s on 4 vCPUs (Intel Xeon).", "NumPy and SciPy, dipolar sum over the spin density: 3 s on 4 vCPUs (Intel Xeon).", "r²SCAN single point with force-theorem magnetic anisotropy, continued from the converged state (6 atoms, 640 k-points, 5,120-point k-mesh for the non-self-consistent bands, spin-polarised): 2.2 min on 4 vCPUs (Intel Xeon).", "Together these used 10 vCPU-minutes."]}}